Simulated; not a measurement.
{"formula": "Ga2Te3", "space_group": "C2/m", "property": "one free layer's structure and bands, and the energy to peel it off the crystal", "method": {"name": "r²SCAN+rVV10, with HSE06 for the gap that is marked so", "program": "dft", "known_error": "In our tests its exfoliation energies lay within the wide scatter of measurements for three crystals and 35% under the one measurement for a fourth, the gaps of 11 monolayers were on average a fifth narrower than tunnelling spectra give on a substrate (which itself narrows them), and the ionisation energies of three dichalcogenides were within 0.15 eV of the usual values on a substrate, so that with the narrow gaps their affinities came out 0.4 to 0.6 eV too large, while wide-gap BN's ionisation energy was 1.5 eV too small. Those tests were all without HSE06."}, "notes": ["X lies along the layer's a, and Y along its b.", "The layer's other figures leave out spin–orbit coupling.", "The shortest contact between the crystal's layers is Te–Te.", "The layer was relaxed with about 14 Å of vacuum between its images, keeping its symmetry, and wasn't tested for distortions or unstable vibrations. Its cell is converged to about 0.3% by its stress, with any steps made between relaxations in fixed cells.", "The space group and the ground state are the bulk crystal's, as are the sizes of the errors in the later notes, though their warnings about the method hold for the layer too."], "caution": "Some of these results are doubtful; see the notes after them.", "structure": {"free_layer": {"layer_group_in_its_standard_setting": "p2_1/m11", "cell": {"a": 4.004, "b": 10.862, "gamma": 90.0}, "columns": ["element", "x", "y", "height_Å"], "atoms": [["Ga", 0.25, 0.0694, -1.197], ["Ga", 0.75, 0.4199, -1.083], ["Ga", 0.25, 0.5801, 1.083], ["Ga", 0.75, 0.9306, 1.197], ["Te", 0.75, 0.2138, -2.333], ["Te", 0.25, 0.5725, -1.609], ["Te", 0.75, 0.8872, -1.399], ["Te", 0.25, 0.1128, 1.399], ["Te", 0.75, 0.4275, 1.609], ["Te", 0.25, 0.7862, 2.333]], "relaxed_in": "r²SCAN+rVV10"}, "bulk_crystal": {"cell": {"a": 14.501, "b": 4.009, "c": 10.93, "beta": 97.63}, "sites": [["Ga", "4i", 0.1674, 0, 0.4153], ["Ga", "4i", 0.3245, 0, 0.9351], ["Te", "4i", 0.1373, 0, 0.9073], ["Te", "4i", 0.349, 0, 0.407], ["Te", "4i", 0.4095, 0, 0.7434]], "relaxed_in": "r²SCAN+rVV10", "starting_structure": "a calculated one from the Open Quantum Materials Database"}}, "values": {"exfoliation_energy_meV_per_Å2": 15.0, "exfoliation_energy_meV_per_atom": 66, "layer_band_gap_eV": 0.45, "layer_gap_is_direct": null, "layer_least_direct_gap_eV": 0.54, "layer_least_direct_gap_at": "Γ", "layer_band_gap_hse06_eV": 0.77, "layer_band_gap_with_spin_orbit_eV": 0.51, "layer_ionisation_energy_eV": 4.79, "layer_electron_affinity_eV": 4.33, "layer_magnetic_order": "none", "layer_thickness_between_outermost_nuclei_Å": 4.67, "layer_strain_when_freed_percent": {"least": -0.6, "greatest": -0.1}, "layer_spacing_in_the_crystal_Å": 7.19, "shortest_contact_between_layers_Å": 4.06}, "ground_state": {"method": "r²SCAN+rVV10", "program": "dft", "energy_above_hull_meV_per_atom": 101, "magnetic_order": "none"}, "notes_on_the_results": {"notes": ["The layer's gap comes out indirect, with its valence top at Y and its conduction bottom at Γ, but by under 0.1 eV, too little for the method to settle.", "In HSE06, by the DFT code, at the same positions and without spin–orbit coupling, the layer's gap is 0.77 eV, direct or nearly so. The crystal's gap in HSE06 is 0.69 eV.", "In the DFT code's r²SCAN+rVV10, the layer's gap is 0.51 eV with spin–orbit coupling and 0.45 eV without.", "The remaining notes are on the crystal's structure and ground state.", "The crystal lies 101 meV per atom above another structure of this formula, one from the Materials Project in space group Cc.", "In r²SCAN+rVV10, a gap as narrow as this crystal's is often half the real one, or less."]}, "run_times": {"this_property": ["r²SCAN+rVV10 single point, 9 runs (10 atoms, 144 k-points): 11 to 34 s each on 16 vCPUs, summing to 2.4 min.", "r²SCAN+rVV10 single point, 3 runs (10 atoms, cell with vacuum): from 15 s to 17 s (both of those: 24 k-points) on 4 vCPUs (AMD EPYC), summing to 48 s.", "r²SCAN+rVV10 relaxation in a fixed cell, 4 runs (10 atoms, 24 k-points, cell with vacuum): from 9 s (4 steps) to 13 s (5 steps) on 16 vCPUs (AMD EPYC), summing to 42 s.", "r²SCAN+rVV10 single point with band energies, 4 runs (10 atoms, 24 k-points, cell with vacuum): from 13 s (bands at 65 k-points) to 20 s (bands at 44 k-points) on 16 vCPUs (AMD EPYC), summing to 67 s.", "HSE06 single point with band energies (10 atoms, 10 k-points, bands at 5 k-points, cell with vacuum): 26 s on 32 vCPUs (AMD EPYC).", "HSE06 single point with band energies (10 atoms, 60 k-points, bands at 6 k-points): 31 s on 16 vCPUs (AMD EPYC).", "r²SCAN+rVV10+SOC single point with band energies (10 atoms, 16 k-points, bands at 14 k-points, cell with vacuum): 21 s on 16 vCPUs (AMD EPYC).", "Together these used 98 vCPU-minutes."]}}